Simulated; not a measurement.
{"formula": "Y3Pd2Ge3", "space_group": "Cmcm", "property": "orbital make-up of the electronic states", "method": {"name": "r²SCAN, with Löwdin's projections of the states", "program": "our DFT code", "known_error": "In our tests on 61 crystals, our DFT code and VASP agreed within 0.05 eV on a centre and 1 point on a share nine times in ten, but another choice of orbitals often changes a share by 10 to 60% of itself, and typically moves a centre by 0.1 eV, or by 0.3 for an early metal's d and 0.7 for a metal's p."}, "notes": ["Our DFT code projects the states on free atoms' orbitals, made orthogonal by Löwdin's method, and our own script averages over energy, so counts and shares are approximate.", "A shell's centre is the mean energy of the middle 80% of its filled states, over all its element's atoms, and its marks are the means around their 10% and 90% points. Its count includes its share of the bonds, so a formally empty shell has one too.", "Energies are from the Fermi level, and states are counted down to −12 eV, or −17 for Y 4d, Ge 4s and Ge 4p. A shell may have gaps between its marks, so its centre is a mean and needn't be a level. Weight in a distant band can pull a mark far out, and the centre too.", "Densities of states are of both spins, and are converged to about 5%, except beside narrow peaks and in dips. Those at the Fermi level are averaged over about 0.1 eV, so beside a steep edge they take in its tail.", "The rest of the states lies in shells that aren't named, such as most elements' outer s, or in no orbital, as between the atoms. Most metals' empty p shells aren't projected on, so their neighbours' counts and shares take in part of that weight.", "The d shell of Y is wide enough to take in part of the neighbours' states, so its weight in the filled states and at the Fermi level can be too high."], "structure": {"cell": {"a": 4.316, "b": 10.518, "c": 14.404}, "sites": [["Y", "4c", 0, 0.1342, 0.25], ["Y", "8f", 0, 0.4078, 0.1083], ["Pd", "8f", 0, 0.3007, 0.6009], ["Ge", "4c", 0, 0.8428, 0.25], ["Ge", "8f", 0, 0.1099, 0.0388]], "relaxed_in": "r²SCAN", "starting_structure": "a calculated one from the Alexandria database"}, "values": {"filled_shells": {"Y 4d": {"electrons_per_atom": 2.0, "centre_eV": -2.51, "lower_mark_eV": -7.2, "upper_mark_eV": -0.5}, "Pd 4d": {"electrons_per_atom": 9.2, "centre_eV": -3.62, "lower_mark_eV": -4.7, "upper_mark_eV": -2.1}, "Ge 4s": {"electrons_per_atom": 1.4, "centre_eV": -8.87, "lower_mark_eV": -10.4, "upper_mark_eV": -4.6}, "Ge 4p": {"electrons_per_atom": 3.1, "centre_eV": -2.78, "lower_mark_eV": -5.2, "upper_mark_eV": -0.7}}, "states_at_the_fermi_level_per_eV_per_atom": 0.27, "mean_states_per_eV_per_atom_in_ranges_from_the_fermi_level": {"−1.5 to 0 eV": 0.53, "−0.3 to 0 eV": 0.33, "0 to 0.3 eV": 0.24, "0 to 1.5 eV": 0.44}, "shares_at_the_fermi_level_percent": {"Y 4d": 50, "Ge 4p": 29, "Pd 4d": 14, "Ge 4s": 2, "the rest": 6}, "states_at_the_fermi_level_per_eV_per_atom_of_its_element": {"Y 4d": 0.36, "Pd 4d": 0.15, "Ge 4s": 0.012, "Ge 4p": 0.21}}, "ground_state": {"method": "r²SCAN", "program": "our DFT code", "energy_above_hull_meV_per_atom": 5, "magnetic_order": "none"}, "notes_on_the_results": {"notes": ["Within 1.5 eV of the Fermi level the density of states, per eV and atom and averaged over about 0.1 eV, is highest (0.77) at −1.05 eV. Within 1.5 eV of the Fermi level it is lowest (0.18) at +1.30 eV."]}, "run_times": {"this_property": ["Our DFT code, r²SCAN single point with density of states (16 atoms, 243 k-points, 1,445-point k-mesh for the density of states): 94 s on 16 vCPUs (Intel Xeon)."]}}